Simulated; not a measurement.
{"formula": "C11H15BF2", "space_group": "P-1", "property": "band gap", "method": {"name": "HSE06, without phonons or spin–orbit coupling, but for the values that name the coupling", "program": "dft", "known_error": "In our tests on crystals of molecules or rare-gas atoms, HSE06's gap was 2 to 4.6 eV narrower than our G₀W₀'s and 3.8 narrower than one measured band gap, though 0.3 above one edge of absorption."}, "notes": ["Coordinates of k are in the reciprocal axes of the conventional cell."], "caution": "The crystal's structure or ground state is in some doubt; see the notes after the results.", "values": {"band_gap_eV": 4.2, "gap_type": "indirect", "valence_top_at": "Γ", "conduction_bottom_at": "zone-boundary point k = (0.5, 0, 0)", "least_direct_gap_eV": 4.33, "least_direct_gap_at": "zone-boundary point k = (0, 0.5, 0.5)", "band_gap_with_spin_orbit_eV": 4.2}, "structure": {"cell": {"a": 5.672, "b": 8.977, "c": 10.57, "alpha": 67.92, "beta": 85.69, "gamma": 71.64}, "sites": [["C", "2i", 0.0739, 0.3942, 0.2219], ["C", "2i", 0.0764, 0.8954, 0.7133], ["C", "2i", 0.1003, 0.1365, 0.1873], ["C", "2i", 0.1117, 0.6331, 0.6846], ["C", "2i", 0.1684, 0.5422, 0.192], ["C", "2i", 0.1654, 0.0466, 0.6802], ["C", "2i", 0.1756, 0.2812, 0.1551], ["C", "2i", 0.1819, 0.7802, 0.6493], ["C", "2i", 0.2421, 0.5049, 0.6224], ["C", "2i", 0.3685, 0.3166, 0.0522], ["C", "2i", 0.3705, 0.814, 0.5432], ["H", "2i", 0.0896, 0.1175, 0.7456], ["H", "2i", 0.0844, 0.6464, 0.0967], ["H", "2i", 0.1163, 0.1334, 0.5739], ["H", "2i", 0.1321, 0.5922, 0.2731], ["H", "2i", 0.2271, 0.38, 0.6826], ["H", "2i", 0.1682, 0.5418, 0.5183], ["H", "2i", 0.305, 0.4469, 0.9788], ["H", "2i", 0.3343, 0.9492, 0.4875], ["H", "2i", 0.369, 0.5063, 0.1805], ["H", "2i", 0.3683, 0.0076, 0.6924], ["H", "2i", 0.4396, 0.4922, 0.6153], ["H", "2i", 0.3687, 0.7581, 0.468], ["H", "2i", 0.4134, 0.2343, -0.0056], ["H", "2i", 0.4401, 0.2367, 0.4107], ["H", "2i", 0.458, 0.6987, 0.8983], ["B", "2i", 0.2201, 0.007, 0.1187], ["F", "2i", 0.227, 0.0476, 0.9835], ["F", "2i", 0.328, 0.8437, 0.1909]], "relaxed_in": "r²SCAN+rVV10", "starting_structure": "a measured one from the Crystallography Open Database"}, "ground_state": {"method": "r²SCAN+rVV10", "program": "dft", "energy_above_hull_meV_per_atom": 67, "band_gap_eV": 3.46, "magnetic_order": "none"}, "notes_on_the_results": {"notes": ["Spin–orbit coupling doesn't change the gap in r²SCAN on this structure, and so is taken not to change HSE06's.", "The remaining notes are on the crystal's structure and ground state.", "Its volume ends 8% smaller and its cell's a ends 6% shorter than in the measured structure from which it began. The calculation leaves out thermal and zero-point expansion."]}, "run_times": {"this_property": ["HSE06 single point with band energies (58 atoms, 18 k-points, bands at 7 k-points): 27 s on 16 vCPUs (AMD EPYC).", "r²SCAN single point, 2 runs (58 atoms): 8 s (24 k-points) and 17 s (108 k-points) on 16 vCPUs (AMD EPYC).", "r²SCAN single point with band energies, 3 runs (58 atoms, 24 k-points): from 8 s (bands at 30 k-points) to 27 s (bands at 114 k-points) on 16 vCPUs (AMD EPYC), summing to 47 s.", "r²SCAN+SOC single point with band energies (58 atoms, 24 k-points, with a search for the band edges over many further k-points): 23 s on 16 vCPUs (AMD EPYC).", "Together these used 33 vCPU-minutes.", "Of these, the runs added for a study of the band edges with spin–orbit coupling (methods run: r²SCAN, r²SCAN+SOC) used 25 vCPU-minutes.", "A calculation may also rest on runs that weren't added for it."]}}